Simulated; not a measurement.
{"formula": "Ba3SnTeS4", "space_group": "Cmcm", "property": "point defect", "of": {"defect": "Al on Sn's site"}, "method": {"name": "r²SCAN+rVV10 supercell at one k-point, searched from several starting structures in PBEsol, corrected for its size, and set against HSE06's band edges", "program": "VASP 6.6.1, with our DFT code for the band edges and the permittivity, and pydefect 0.10.1 for the correction", "known_error": "Twenty-four acceptors' levels were 0.26 eV from measured ones on average, and mostly too deep, and localised holes were up to 0.8 eV too deep; formation energies were 0.5 eV off for Schottky and Frenkel pairs, nearly all in halides, and a like calculation of neutral oxygen vacancies was 0.8 eV off."}, "notes": ["Charges from +1 to −1 were calculated, in a supercell of 54 atoms whose images lie 9.8 Å apart. There, at one mean-value k-point, away from Γ, VASP relaxed ten defect structures with PBEsol, and then, with r²SCAN+rVV10, the best at each charge that the defect held. A relaxation stops, often at its first step in the second functional, once it is predicted to gain under 4 meV more in the first or 8 meV in the second, and that gain is counted. One that runs out of steps may have up to 50 meV left. The size correction (after Kumagai and Oba) uses a static permittivity of 13 to 27 by axis.", "The remaining notes are on the crystal's structure and ground state.", "The gap in r²SCAN+rVV10 is typically 20 to 30% too narrow, by our tests.", "With spin–orbit coupling a gap in r²SCAN+rVV10 is usually too narrow, so it needn't be nearer the real one than the gap without."], "caution": "Some of these results are doubtful; see the notes after them.", "structure": {"cell": {"a": 6.968, "b": 16.442, "c": 9.795}, "sites": [["Ba", "4c", 0, 0.0498, 0.25], ["Ba", "8f", 0, 0.3456, 0.0164], ["Sn", "4c", 0, 0.8162, 0.25], ["Te", "4c", 0, 0.504, 0.25], ["S", "8f", 0, 0.1068, 0.5475], ["S", "8g", 0.2264, 0.2313, 0.25]], "relaxed_in": "r²SCAN+rVV10", "starting_structure": "a calculated one from the Open Quantum Materials Database"}, "values": {"host_band_gap_eV": 2.76, "stable_charges": [0, -1], "further_charges_may_be_stable": true, "transition_levels": [{"charges": "0/-1", "above_valence_band_eV": 0.52, "below_conduction_band_eV": 2.24, "kind": "hole localised at the defect"}], "formation_energy_with_fermi_level_at_valence_band_top_eV": {"+1": 0.74, "0": 0.44, "-1": 0.96}, "formation_energy_with_fermi_level_in_mid_gap_eV": -0.42, "growth_for_these_energies": {"favours_the_defect": "most", "chemical_potentials_from_elements_at_0_K_eV": {"Al": -2.94, "Sn": -0.88}, "in_equilibrium_with": ["the phases into which the crystal would decompose, in its place", "solid BaS from the Materials Project", "solid Ba₇Sn₃S₁₃ from the Materials Project", "solid Ba₂SnTe₂S₂ (structure by analogy)", "solid BaTe₃ from the Materials Project", "solid Ba₅Al₂S₈ (structure by analogy)"]}, "unpaired_electrons": {"0": 1, "-1": 0}, "capture_of_a_carrier": {"charge_before": 0, "captures": "electron", "zero_phonon_line_eV": 2.24, "relaxation_energy_eV": 0.52, "mean_phonon_energy_meV": 16, "huang_rhys_factor": 31.9, "classical_barrier_to_nonradiative_capture_eV": 1.44, "emission_peak_if_radiative_eV": 1.72, "emission_width_at_300_K_eV": 0.39}}, "ground_state": {"method": "r²SCAN+rVV10", "program": "our DFT code", "energy_above_hull_meV_per_atom": 10, "magnetic_order": "none"}, "notes_on_the_results": {"notes": ["Aligned by the mean electrostatic potential, HSE06's valence-band top lies 0.31 eV below r²SCAN+rVV10's, and its conduction-band bottom 0.21 eV above r²SCAN+rVV10's, whose gap is 2.23 eV with the supercell's settings. These values leave out spin–orbit coupling, which narrows the ground state's gap by 0.13 eV. Unless it is said below, a deep level stays put while those edges move, so its depth changes by that edge's shift.", "At the level (0/−1) the hole is localised on a single Te (one with 6 Ba neighbours). Its energy is taken from the orbital that it empties, in the distorted cell with that orbital filled, since r²SCAN would spread it out, and moves with the valence-band top from r²SCAN to HSE06. It isn't known whether the defect can turn positive, since no starting structure put a second hole into the first one's distortion.", "At a charge of −1, it has 4 S at 2.23 Å, where Sn had 4 S at 2.36 Å. At a charge of 0 the defect has the localised hole. 63% of its orbital is on one Te, with 6% on one S nearby. The Te's 6 bonds to Ba, of 3.46 to 3.62 Å, lengthen by between 0.06 and 0.18 Å. Farther out, one S at 4.30 Å moves most, by 0.30 Å inwards.", "At a charge of +1 it or the atoms near it can rearrange, but the best such structure that was found misses being stable by 0.30 eV where it comes nearest: it has 4 S at 2.13 to 2.31 Å, where Sn had 4 S at 2.36 Å, and lies 0.4 Å off the site, and one S atom has moved 1.3 Å off its site, and two S have formed a bond of 2.14 Å.", "These energies put the crystal 10 meV per atom above its competing phases of other formulas, which is within the functional's error, so it is taken as level with them, which narrows the chemical potentials' range or fixes them.", "At a charge of 0 the defect can capture an electron from the conduction-band bottom, which frees 2.24 eV. The atoms then move, by 4.8 amu^½ Å in mass-weighted distance, and give 0.52 eV to phonons, so the emission peaks at 1.72 eV. Of that relaxation, 0.15 eV is the correction for the cell's size, mostly for the ions' polarisation beyond it. The motion and its forces are only those within the cell. By the forces that set off that motion, the phonons' mean energy is 16 meV, and so the Huang–Rhys factor is 32. That makes the band 0.22 eV wide at half its height in the cold, and 0.39 eV at 300 K. The two states' parabolas cross 1.4 eV up, which is the classical barrier to capture without light. Any error in HSE06's gap passes into these energies. Stiff modes rule the phonons' mean energy, so the Huang–Rhys factor is a lower bound. The electron is taken from its band's edge, though by this method it first traps itself in this crystal, by 0.37 eV, which would lower the zero-phonon line by as much. In our tests in GaN, this method's emission peaks were 0.15 to 0.9 eV too low.", "By this method a hole also traps itself in the perfect crystal, by 0.34 eV, so no more than the rest of its depth binds it to the defect.", "With the Fermi level less than 1.80 eV below the conduction-band bottom its energy is below zero, so it would form until it had pushed the Fermi level back.", "Only the nearest neighbours are listed, so longer bonds may be left out. HSE06 often makes so wide a gap too narrow, by a few tenths of an eV or, in the widest, by over 2 eV, so levels may lie further from one edge or both than is given, and one just inside the true gap may be missed. The edges' error also passes into the formation energies of charged states, and of those with a shallow or localised carrier."]}, "run_times": {"this_property": ["Our DFT code, r²SCAN single point, 2 runs (18 atoms): 21 s (72 k-points) and 22 s (24 k-points) on 4 vCPUs (AMD EPYC).", "Our DFT code, r²SCAN single point with band energies (18 atoms, 24 k-points, bands at 49 k-points): 18 s on 16 vCPUs (AMD EPYC).", "Our DFT code, r²SCAN single point with band energies (18 atoms, 24 k-points, bands at 8 k-points): 21 s on 4 vCPUs (AMD EPYC).", "Our DFT code, HSE06 single point (18 atoms, 32 k-points): 1.9 min on 32 vCPUs (Intel Xeon).", "Our DFT code, r²SCAN single point with band energies (18 atoms, 45 k-points, bands at 4 k-points): 22 s on 4 vCPUs (Intel Xeon).", "Our DFT code, r²SCAN DFPT Γ-point phonons, permittivity and Born charges with their ground state (18 atoms, 36 k-points, further k-points of its own for the field's response): 56 s on 16 vCPUs (AMD EPYC).", "Our DFT code, r²SCAN DFPT Γ-point phonons with their ground state (18 atoms, 120 k-points): 73 s on 16 vCPUs (AMD EPYC).", "pydefect, finite-size charge corrections, 14 runs: 2 to 5 s each on 4 vCPUs (AMD EPYC), summing to 47 s.", "Its runs, timed or not, include those on the perfect crystal, and any on an element, but not those behind its hull of competing phases."]}}